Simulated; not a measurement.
{"material": "Ca(001) on AlN(10−10) (wurtzite structure)", "family": "metal films on covalent crystals", "design": {"metal": "Ca(001)", "substrate": "AlN(10-10)"}, "interface": "Ca(001) on AlN(10−10) (wurtzite structure)", "metal_structure": "fcc", "model": "A clean film on a clean face, at 0 K. It is strained to a common cell with at least six of its atoms to a layer, and never to a smaller one or a multiple of that, even where the two lattices match, so it usually meets the face at many different sites. The work of adhesion is the work to part them, or twice the metal's surface energy if that is less. The contact angle follows from it by the Young–Dupré equation.", "method": "r²SCAN+rVV10 with PAW at 450 eV, in the DFT code. The learned potential PET-MAD searched for the face's reconstruction and the film's placing, and DFT relaxed the lowest that it found, with the ceramic's lower half held and the film's outer layers rigid. There is no dipole correction. Each material's crystal and surface energy, and an insulator's band edges, were calculated once beforehand, and aren't among this design's timed runs.", "check_against_measurements": {"summary": "This method failed its check. The work of adhesion was compared with published wetting, mostly read at second hand. Nearly all is of liquid drops, whose works were divided by 0.78, the median ratio of the liquids' measured tensions to the calculated surface energies. On 27 pairs, changes were 0.65 J/m² off, where 0.45 was allowed and predicting none gives 0.61, and the values were 0.7 J/m² too high on average, perhaps because the measured faces were oxidised. Changes of metal on one crystal were 0.44 off, against 0.70, and changes of crystal 0.92, against 0.36. The angle was not scored, and the height and the barrier are unchecked. Only six of the listed crystals were compared, and no film of Sb, Bi or a compound.", "properties": {}}, "caution": "Some of these results are doubtful; see the notes after them.", "work_of_adhesion_J_per_m2": 1.1, "work_to_part_J_per_m2": 1.7, "work_to_part_before_sides_relax_J_per_m2": 2.94, "work_to_part_by_PET_MAD_J_per_m2": 1.52, "given_back_as_sides_relax_J_per_m2": {"film": 0.59, "ceramic": 0.65}, "contact_angle_degrees": 0, "metal_surface_energy_J_per_m2": 0.55, "ceramic_surface_energy_mean_of_both_faces_J_per_m2": 2.61, "first_layer_above_highest_ceramic_atom_angstrom": 1.84, "first_layer_to_nearest_ceramic_atom": {"Ca–Al": {"least_angstrom": 2.8, "mean_angstrom": 2.87, "film_atoms": 6, "film_atoms_near_the_least": 6, "near_means_within_angstrom": 0.35}, "Ca–N": {"least_angstrom": 2.41, "mean_angstrom": 2.48, "film_atoms": 6, "film_atoms_near_the_least": 6, "near_means_within_angstrom": 0.35}}, "in_the_top_angstrom_of_a_cell_of_the_bare_face": "2 N and 2 Al", "area_angstrom2": 92.6, "film_principal_strains": [0.0627, -0.0567], "angle_as_laid_between_film_shortest_in_plane_bond_and_face_shortest_repeat_degrees": 38.7, "k_mesh": [3, 2, 1], "electron_barrier_with_HSE06_edges_eV": 2.12, "ceramic_HSE06_gap_on_its_mesh_eV": 5.63, "barrier_range_over_the_middle_atoms_eV": 0.46, "barrier_definition": "The bulk's HSE06 conduction edge, lined up on the electrostatic potential at the slab's middle atoms, less the slab's r²SCAN+rVV10 Fermi level. The range is the span of those atoms' line-ups. That span is between single sites of a thin, relaxed slab, and isn't the mean's error. In 173 test designs the innermost atoms alone moved the mean by at most about 0.25 eV.", "bulk_HSE06_and_r2SCAN_edges_seconds_on_16_CPUs": 20, "structure_relaxed_by_PET_MAD": {"cell_angstrom": [[6.206, 4.973, 0.0], [-6.206, 9.945, 0.0], [0.0, 0.0, 30.67]], "elements": ["Al", "Al", "Al", "Al", "Al", "Al", "N", "N", "N", "N", "N", "N", "Al", "Al", "Al", "Al", "Al", "Al", "N", "N", "N", "N", "N", "N", "Al", "Al", "Al", "Al", "Al", "Al", "N", "N", "N", "N", "N", "N", "Al", "Al", "Al", "Al", "Al", "Al", "N", "N", "N", "N", "N", "N", "Al", "Al", "Al", "Al", "Al", "Al", "N", "N", "N", "N", "N", "N", "Al", "Al", "Al", "Al", "Al", "Al", "N", "N", "N", "N", "N", "N", "Al", "Al", "Al", "Al", "Al", "Al", "N", "N", "N", "N", "N", "N", "Al", "Al", "Al", "Al", "Al", "Al", "N", "N", "N", "N", "N", "N", "Ca", "Ca", "Ca", "Ca", "Ca", "Ca", "Ca", "Ca", "Ca", "Ca", "Ca", "Ca", "Ca", "Ca", "Ca", "Ca", "Ca", "Ca", "Ca", "Ca", "Ca", "Ca", "Ca", "Ca"], "positions_angstrom": [[-3.103, 10.072, 5.695], [3.103, 5.099, 5.695], [0.0, 5.099, 5.695], [0.0, 10.072, 5.695], [0.0, 0.127, 5.695], [-3.103, 5.099, 5.695], [-3.103, 6.848, 5.5], [-3.103, 11.821, 5.5], [-0.0, 1.876, 5.5], [0.0, 6.848, 5.5], [0.0, 11.821, 5.5], [3.103, 6.848, 5.5], [-1.551, 7.432, 6.265], [-1.551, 12.405, 6.265], [1.552, 2.459, 6.265], [1.552, 7.432, 6.265], [1.552, 12.405, 6.265], [4.654, 7.432, 6.265], [-1.551, 9.331, 6.333], [4.655, 4.358, 6.333], [1.552, 4.358, 6.333], [1.552, 9.331, 6.333], [-4.654, 9.331, 6.333], [-1.551, 4.358, 6.333], [-1.551, 9.961, 8.169], [4.654, 4.988, 8.169], [1.552, 4.988, 8.169], [1.552, 9.961, 8.169], [-4.654, 9.96, 8.169], [-1.551, 4.988, 8.169], [-1.552, 6.874, 8.143], [-1.552, 11.846, 8.143], [1.551, 1.901, 8.143], [1.551, 6.874, 8.143], [1.551, 11.846, 8.143], [4.654, 6.874, 8.143], [-3.103, 7.455, 9.022], [-3.103, 12.428, 9.022], [0.0, 2.483, 9.022], [-0.0, 7.455, 9.022], [0.0, 12.428, 9.022], [3.103, 7.455, 9.022], [-3.103, 9.353, 9.022], [3.103, 4.38, 9.022], [-0.0, 4.38, 9.022], [-0.0, 9.353, 9.022], [-0.0, 14.326, 9.022], [3.103, 9.353, 9.022], [-3.114, 9.954, 10.814], [3.104, 4.976, 10.813], [0.005, 4.975, 10.811], [-0.003, 9.955, 10.804], [0.006, 14.924, 10.818], [3.106, 9.95, 10.804], [-3.108, 6.871, 10.841], [-3.104, 11.847, 10.834], [-0.004, 1.901, 10.843], [0.002, 6.87, 10.839], [0.008, 11.846, 10.844], [3.112, 6.87, 10.842], [-1.558, 7.468, 11.686], [-1.55, 12.433, 11.694], [1.55, 2.502, 11.7], [1.563, 7.465, 11.692], [-4.652, 7.482, 11.724], [-1.55, 2.485, 11.729], [-1.555, 9.358, 11.714], [4.657, 4.381, 11.72], [1.553, 4.401, 11.735], [1.551, 9.358, 11.701], [-4.653, 9.371, 11.749], [-1.549, 4.384, 11.721], [-1.572, 9.926, 13.485], [4.66, 4.952, 13.49], [1.552, 5.01, 13.512], [1.563, 9.967, 13.448], [-4.656, 9.965, 13.541], [-1.541, 4.99, 13.475], [-1.535, 6.888, 13.526], [-1.566, 11.826, 13.523], [1.555, 1.92, 13.512], [1.555, 6.906, 13.532], [1.564, 11.857, 13.557], [4.645, 6.864, 13.585], [-3.062, 7.476, 14.471], [3.101, 2.547, 14.358], [0.027, 2.547, 14.411], [0.006, 7.561, 14.291], [-0.034, 12.446, 14.429], [3.074, 7.516, 14.478], [-3.106, 9.383, 14.5], [3.1, 4.428, 14.467], [0.004, 4.446, 14.476], [0.004, 9.408, 14.454], [-0.005, 14.352, 14.485], [3.105, 9.421, 14.439], [4.649, 9.598, 16.324], [4.768, 5.533, 16.3], [1.448, 13.965, 16.442], [7.732, 14.999, 16.252], [7.905, 9.254, 16.442], [4.481, 15.269, 16.362], [3.775, 12.497, 19.196], [5.845, 9.283, 19.799], [7.875, 6.031, 19.545], [0.456, 10.31, 19.753], [2.549, 7.069, 19.177], [4.611, 3.597, 19.543], [3.152, 9.783, 22.396], [5.221, 6.468, 22.396], [1.084, 13.098, 22.396], [6.255, 12.269, 22.396], [8.324, 8.954, 22.396], [4.186, 15.584, 22.396], [3.669, 12.684, 25.17], [5.738, 9.369, 25.17], [7.807, 6.054, 25.17], [0.566, 10.198, 25.17], [2.635, 6.882, 25.17], [4.704, 3.567, 25.17]]}, "structure_relaxed_by_DFT": {"cell_angstrom": [[6.206, 4.973, 0.0], [-6.206, 9.945, 0.0], [0.0, 0.0, 30.67]], "elements": ["Al", "Al", "Al", "Al", "Al", "Al", "N", "N", "N", "N", "N", "N", "Al", "Al", "Al", "Al", "Al", "Al", "N", "N", "N", "N", "N", "N", "Al", "Al", "Al", "Al", "Al", "Al", "N", "N", "N", "N", "N", "N", "Al", "Al", "Al", "Al", "Al", "Al", "N", "N", "N", "N", "N", "N", "Al", "Al", "Al", "Al", "Al", "Al", "N", "N", "N", "N", "N", "N", "Al", "Al", "Al", "Al", "Al", "Al", "N", "N", "N", "N", "N", "N", "Al", "Al", "Al", "Al", "Al", "Al", "N", "N", "N", "N", "N", "N", "Al", "Al", "Al", "Al", "Al", "Al", "N", "N", "N", "N", "N", "N", "Ca", "Ca", "Ca", "Ca", "Ca", "Ca", "Ca", "Ca", "Ca", "Ca", "Ca", "Ca", "Ca", "Ca", "Ca", "Ca", "Ca", "Ca", "Ca", "Ca", "Ca", "Ca", "Ca", "Ca"], "positions_angstrom": [[-3.103, 10.072, 5.695], [3.103, 5.099, 5.695], [0.0, 5.099, 5.695], [0.0, 10.072, 5.695], [0.0, 0.127, 5.695], [-3.103, 5.099, 5.695], [-3.103, 6.848, 5.5], [-3.103, 11.821, 5.5], [0.0, 1.876, 5.5], [0.0, 6.848, 5.5], [0.0, 11.821, 5.5], [3.103, 6.848, 5.5], [-1.551, 7.432, 6.265], [-1.551, 12.405, 6.265], [1.552, 2.459, 6.265], [1.552, 7.432, 6.265], [1.552, 12.405, 6.265], [4.654, 7.432, 6.265], [-1.551, 9.331, 6.333], [4.655, 4.358, 6.333], [1.552, 4.358, 6.333], [1.552, 9.331, 6.333], [-4.654, 9.331, 6.333], [-1.551, 4.358, 6.333], [-1.551, 9.961, 8.169], [4.654, 4.988, 8.169], [1.552, 4.988, 8.169], [1.552, 9.961, 8.169], [-4.654, 9.96, 8.169], [-1.551, 4.988, 8.169], [-1.552, 6.874, 8.143], [-1.552, 11.846, 8.143], [1.551, 1.901, 8.143], [1.551, 6.874, 8.143], [1.551, 11.846, 8.143], [4.654, 6.874, 8.143], [-3.103, 7.455, 9.022], [-3.103, 12.428, 9.022], [0.0, 2.483, 9.022], [0.0, 7.455, 9.022], [0.0, 12.428, 9.022], [3.103, 7.455, 9.022], [-3.103, 9.353, 9.022], [3.103, 4.38, 9.022], [0.0, 4.38, 9.022], [0.0, 9.353, 9.022], [0.0, 14.326, 9.022], [3.103, 9.353, 9.022], [-3.116, 9.949, 10.827], [3.104, 4.972, 10.826], [0.009, 4.972, 10.819], [-0.004, 9.954, 10.812], [0.007, 14.919, 10.833], [3.105, 9.949, 10.81], [-3.103, 6.871, 10.83], [-3.108, 11.844, 10.822], [-0.007, 1.897, 10.834], [0.001, 6.866, 10.823], [0.002, 11.847, 10.831], [3.106, 6.866, 10.833], [-1.547, 7.459, 11.711], [-1.558, 12.417, 11.717], [1.549, 2.493, 11.719], [1.551, 7.46, 11.718], [-4.651, 7.475, 11.733], [-1.557, 2.468, 11.745], [-1.556, 9.349, 11.688], [4.656, 4.37, 11.709], [1.555, 4.394, 11.717], [1.549, 9.352, 11.67], [-4.655, 9.367, 11.737], [-1.549, 4.366, 11.682], [-1.573, 9.884, 13.484], [4.655, 4.918, 13.506], [1.562, 5.015, 13.52], [1.553, 9.952, 13.436], [-4.657, 9.945, 13.573], [-1.539, 4.977, 13.44], [-1.521, 6.869, 13.515], [-1.58, 11.796, 13.517], [1.547, 1.904, 13.507], [1.553, 6.906, 13.523], [1.556, 11.84, 13.523], [4.647, 6.841, 13.582], [-3.058, 7.424, 14.476], [3.096, 2.512, 14.414], [0.019, 2.553, 14.4], [0.009, 7.507, 14.439], [-0.04, 12.392, 14.423], [3.073, 7.521, 14.494], [-3.104, 9.336, 14.469], [3.097, 4.4, 14.443], [0.002, 4.427, 14.409], [0.006, 9.385, 14.407], [-0.009, 14.308, 14.478], [3.11, 9.412, 14.374], [4.672, 9.89, 16.252], [4.804, 5.564, 16.273], [1.44, 13.812, 16.453], [7.722, 14.785, 16.237], [7.921, 9.19, 16.439], [4.466, 15.246, 16.332], [3.977, 12.578, 18.972], [5.684, 9.199, 19.584], [7.832, 6.164, 19.173], [0.596, 10.456, 19.548], [2.342, 7.055, 18.839], [4.616, 3.54, 19.258], [3.144, 9.809, 22.077], [5.212, 6.494, 22.077], [1.075, 13.124, 22.077], [6.246, 12.296, 22.077], [8.315, 8.98, 22.077], [4.178, 15.611, 22.077], [3.661, 12.71, 24.851], [5.729, 9.395, 24.851], [7.798, 6.08, 24.851], [0.558, 10.224, 24.851], [2.626, 6.909, 24.851], [4.695, 3.594, 24.851]]}, "work_of_adhesion_is_capped": "The calculated work to part is larger than the metal's own work of cohesion, so the work of adhesion is the latter. The work to part is the interface's, and a margin of under about 0.1 J/m² doesn't settle which would break first.", "notes_on_the_results": {"warnings": ["The first layer's atoms have moved sideways against one another by 1.3 Å in rms, so that layer has turned or rearranged under the rest of the film, and the results are for that structure. In PET-MAD this placing takes 1.52 J/m² to part, against a median of 1.49 for all 16."]}, "run_times": ["search of a film's placings with PET-MAD (120 atoms): 181 s on 16 vCPUs (AMD EPYC).", "r²SCAN+rVV10 relaxation of a slab, 5 runs (24 to 120 atoms): 17 to 224 s each on 16 vCPUs (AMD EPYC, Intel Xeon).", "r²SCAN+rVV10 levels of a slab (120 atoms): 63 s on 16 vCPUs (Intel Xeon)."]}